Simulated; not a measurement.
{"formula": "BaTiO3", "space_group": "P4mm", "property": "point defect", "of": {"defect": "K on Ba's site"}, "method": {"name": "HSE06 supercell at one k-point, with the atoms relaxed from where r²SCAN left them after a search in PBEsol, and corrected for its size, with r²SCAN's changes of energy in a larger supercell of 130 atoms", "program": "VASP 6.6.1, with our DFT code for the band gap and the permittivities, and pydefect 0.10.1 for the correction", "known_error": "Only two deep acceptors' levels were checked, which were 0.06 and 0.13 eV deeper than measured; those tests had no larger supercell and no relaxation in the hybrid."}, "notes": ["Charges from +1 to −1 were calculated, in a supercell of 60 atoms whose images lie 9.8 Å apart. There, at one mean-value k-point, away from Γ, VASP relaxed 14 defect structures with PBEsol, and then, with r²SCAN, the best at each charge that the defect held. A relaxation stops, often at its first step in the second functional, once it is predicted to gain under 4 meV more in the first or 8 meV in the second, and that gain is counted. One that runs out of steps may have up to 50 meV left. The size correction (after Kumagai and Oba) uses a static permittivity taken as 21 to over 200 by axis. In our DFT code's perturbation theory with r²SCAN a polar vibration is imaginary, at 129i cm⁻¹, so the crystal has no static permittivity of its own, and that vibration is taken as real and very soft.", "This K has no valence electron left to give once the defect's charge is −1, so at +1 the further holes are on the host's atoms, some of which may have formed a new bond. Only the nearest neighbours are listed, so longer bonds may be left out.", "In such a compound of Ti, HSE06's gap may be too wide as well as too narrow, and the levels' depths err with it.", "The remaining notes are on the crystal's structure and ground state.", "The gap in r²SCAN is typically 20 to 30% too narrow, by our tests."], "caution": "Some of these results are doubtful; see the notes after them.", "structure": {"cell": {"a": 3.972, "c": 4.113}, "sites": [["Ba", "1a", 0, 0, 0], ["Ti", "1b", 0.5, 0.5, 0.4819], ["O", "1b", 0.5, 0.5, 0.0391], ["O", "2c", 0.5, 0, 0.5222]], "relaxed_in": "r²SCAN", "starting_structure": "a measured one from the Crystallography Open Database"}, "values": {"host_band_gap_eV": 3.35, "stable_charges": null, "transition_levels": [{"charges": "+1/-1", "above_valence_band_eV": null, "below_conduction_band_eV": null}]}, "ground_state": {"method": "r²SCAN", "program": "our DFT code", "energy_above_hull_meV_per_atom": 0, "magnetic_order": "none"}, "notes_on_the_results": {"notes": ["By its imaginary polar vibration the perfect crystal would distort at 0 K, and these numbers are for the undistorted form.", "VASP then relaxed the perfect cell and three of the defect's structures in HSE06, on the same lattice. The perfect cell's atoms moved by up to 0.02 Å, which gained 0.09 eV, and the defect's structures were given the same moves beforehand. The valence-band top is the perfect cell's highest level, moved by r²SCAN's step from its k-point to the true top. The gap of 3.35 eV is HSE06's by our DFT code on r²SCAN's structure, plus the 0.04 eV by which relaxing widened it at the cell's k-point.", "The study in r²SCAN has these doubts. At a charge of +1, but for the move of the valence-band top to HSE06's, holes are bound hardly more deeply than in the perfect crystal, if at all, and may lie on the host. So that charge isn't counted. Whether a charge more positive than −1 is stable isn't known, since that turns on an energy that this method can't give. The hybrid started only from its structures, so a level beside a charge of +1 isn't settled here either.", "With r²SCAN, VASP also relaxed the states that are stable or nearly so in a larger supercell, of 130 atoms whose images lie 12.6 Å apart, and corrected them likewise. That changed their energies by −0.11 eV at +1, −0.03 eV at 0 and 0.00 eV at −1. HSE06 wasn't run in that cell, and its energies at those charges are given the same changes.", "As the Fermi level rises through the gap, the defect's charge seems to go from +1 to −1. (+1/−1) isn't settled, and came out 0.44 eV above the valence-band top and 2.91 eV below the conduction-band bottom. It takes more than one electron at once (negative U), and there the charge 0 lies 0.18 eV higher.", "Counting from the valence-band top, the study from r²SCAN's energies, in HSE06's gap of 3.31 eV on r²SCAN's structure, has (+1/−1) at 0.27 eV. Not all of that study's levels are settled.", "At a charge of −1, it has 12 O at 2.81 to 2.96 Å and 4 Ti at 3.40 Å, where Ba had 12 O at 2.78 to 2.94 Å and 4 Ti at 3.43 Å. At a charge of +1, it has 12 O at 2.53 to 3.00 Å, where Ba had 12 O at 2.78 to 2.94 Å, and one O atom has moved 0.9 Å off its site.", "The defect's own relaxation in HSE06 gained 0.09 eV at +1, 0.06 eV at 0 and 0.00 eV at −1.", "The following capture's numbers are only for information, and aren't settled, since one of its two states isn't counted as stable. At a charge of 0 the defect can capture an electron from the conduction-band bottom, which frees 3.09 eV. The atoms then move, by 2.0 amu^½ Å in mass-weighted distance, and give 0.95 eV to phonons, so the emission peaks at 2.14 eV. Of that relaxation, 0.33 eV is the correction for the cell's size, mostly for the ions' polarisation beyond it. The motion and its forces are only those within the cell. By the forces that set off that motion, the phonons' mean energy is 59 meV, and so the Huang–Rhys factor is 16. That makes the band 0.56 eV wide at half its height in the cold, and 0.62 eV at 300 K. The two states' parabolas cross 1.2 eV up, which is the classical barrier to capture without light. Any error in HSE06's gap passes into these energies. This capture is at the level (0/−1), 0.26 eV above the valence-band top and 3.09 eV below the conduction-band bottom. That isn't among the levels above, since the state at a charge of 0 misses being stable by 0.18 eV where it comes nearest. In that state, with one unpaired electron and 61% of the atoms' spin on one O, it has 12 O at 2.80 to 2.95 Å and 2 Ti at 3.41 Å, where Ba had 12 O at 2.78 to 2.94 Å and 2 Ti at 3.43 Å.", "Another form of this crystal is 2 meV per atom lower, so this one may be unstable to a distortion that this supercell can't hold."]}, "run_times": {"this_property": ["Our DFT code, r²SCAN single point (5 atoms, 128 k-points): 5 s on 4 vCPUs (AMD EPYC).", "Our DFT code, HSE06 single point (5 atoms, 128 k-points): 11 s on 16 vCPUs (AMD EPYC).", "Our DFT code, r²SCAN single point with band energies (5 atoms, 250 k-points, bands at 4 k-points): 5 s on 4 vCPUs (AMD EPYC).", "Our DFT code, r²SCAN DFPT Γ-point phonons, permittivity and Born charges with their ground state (5 atoms, 250 k-points, further k-points of its own for the field's response): 31 s on 4 vCPUs (Intel Xeon).", "pydefect, finite-size charge corrections, 27 runs: 2 to 4 s each on 4 vCPUs, summing to 67 s.", "Its runs, timed or not, include those on the perfect crystal, and the semilocal search for the defect's structures."]}}